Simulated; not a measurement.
{"material": "Pb on GaP(001)", "family": "semiconductors under one contact", "design": {"semiconductor": "GaP", "face": "(001)", "contact": "Pb"}, "name": "Pb on GaP(001)", "semiconductor": "GaP", "semiconductor_face": "(001)", "contact": "Pb", "contact_structure": "fcc", "contact_space_group": "Fm-3m", "spin": "none, so any magnetic order is left out", "terminating_element": null, "segregated_element": null, "method": "Periodic cells of alternating semiconductor and contact, each with two interfaces and its own orientation of the contact, which takes the strain. The learned potential PET-MAD chose each cell's endings and arrangement. Our DFT code then relaxed all but the semiconductor's middle in r²SCAN (PAW, 480 eV). A barrier joins r²SCAN's Fermi level to the bulk's HSE06 band edges through the electrostatic potential in that middle, with spin–orbit coupling in the valence edge. It and the interface energy are means of the cell's two interfaces. The interface energy is against the bulk semiconductor and the strained contact, whose strain energy is the learned potential's, at the chemical potentials given, which are in the middle of any range that is left free, and against the pure element for any added atoms. That with no reservoir has each cell at the potentials that favour it least, of those that the two crystals allow. A relaxation has settled once its forces are under 0.12 eV/Å and the next step promises under 0.03 eV, or once they are under 0.35 eV/Å and two steps have gained under 0.03 eV.", "check_against_measurements": {"summary": "The calculated electron barriers were compared with 84 published values, for cleanly laid metals and a few silicides on 16 semiconductors, and their difference between two semiconductors under one contact was 0.42 eV off (root mean square), or 0.38 eV without two partly finished cases. Diamond, SiC, GaN and ZnO were then set aside, as their barriers had been 0.6 to 1.2 eV off in separate checks of changing the contact, and on the other eleven it was 0.30 eV off, against 0.58 eV for predicting none, with barriers that were 0.16 eV too low on average, and nearly 0.4 eV on ZnS, ZnTe and CdTe. The difference between two contacts on one III–V crystal was worse than predicting none, and so was that between two nitrides or other such compounds on Si or Ge. On Ge, counting a later comparison, six of the seven contacts that were calculated under 0.35 eV measure 0.49 to 0.60. The ordered alloys, InAs, GaSb, AlSb, AlP, BP, BAs, BeTe, CdSe, the polar faces of CdS, compound contacts on any of these but Si and Ge, hole barriers, interface energies and the effect of changing the face are unchecked.", "properties": {"electron barrier": {"bar": "missed, with an error in a change of 0.42 eV, against a bar of 0.40 and 1.50 for predicting no change, once two partly finished cases are counted", "least_change_taken_as_resolved": "0.45 eV"}}, "failed": {"a barrier's change between two contacts on one III–V crystal": "an error in a change of 0.22 eV, against a bar of 0.40 and 0.17 for predicting no change", "a barrier's change between two nitrides or other such compounds on Si or Ge": "an error in a change of 0.36 eV, against a bar of 0.40 and 0.26 for predicting no change"}}, "notes": ["every interface is clean and at 0 K; the search lets the outer 3 to 4 Å of each crystal mix, which for a reactive metal can take up most or all of the contact, as that may be only 11 Å thick", "the search is short and can miss the lowest arrangement, and the barriers have no image lowering or band bending", "the k-mesh is shifted to leave out the zone's centre, so states at a band's very edge aren't sampled; a negative barrier means that the Fermi level lies in the band, and its size is rough", "VASP supplied the band edges' small steps from the k-mesh to the true extrema, and the spin–orbit shift"], "caution": "Some of these results are doubtful; see the notes after them.", "electron_barrier_eV": 1.61, "hole_barrier_eV": 0.63, "hse06_band_gap_eV": 2.23, "interface_energy_J_per_m2": 0.81, "interface_energy_with_no_reservoir_J_per_m2": 1.0, "values_are": "means over the cells", "cells_without_a_result": 0, "barrier_standard_error_eV": 0.09, "barrier_standard_error_is": "from these cells' scatter", "chemical_potentials_against_the_elements_eV": {"Ga": -0.53, "P": -0.53, "Pb": 0.0}, "cells": [{"contact_face": "(100)", "contact_strains_percent": [-2.4, -2.4], "area_angstrom2": 59.4, "formula": "Ga32P36Pb30", "electron_barrier_eV": 1.78, "hole_barrier_eV": 0.46, "interface_energy_J_per_m2": 0.74, "k_mesh": [4, 4, 1], "largest_force_eV_per_angstrom": 0.072, "relaxation_settled": true, "thickest_mixed_layer_angstrom": 0.0, "contact_atoms": 30, "contact_atoms_over_3.6_angstrom_from_the_semiconductors": 22, "structure_from_the_learned_potential": {"lattice_angstrom": [[7.707, 0.0, 0.0], [0.0, 7.707, 0.0], [1.94, 1.922, 40.626]], "species": ["Pb", "Pb", "Pb", "Pb", "Pb", "Pb", "Pb", "Pb", "Pb", "Pb", "P", "P", "P", "P", "Ga", "Ga", "Ga", "Ga", "P", "P", "P", "P", "Ga", "Ga", "Ga", "Ga", "P", "P", "P", "P", "Ga", "Ga", "Ga", "Ga", "P", "P", "P", "P", "Ga", "Ga", "Ga", "Ga", "P", "P", "P", "P", "Ga", "Ga", "Ga", "Ga", "P", "P", "P", "P", "Ga", "Ga", "Ga", "Ga", "P", "P", "P", "P", "Ga", "Ga", "Ga", "Ga", "P", "P", "P", "P", "Ga", "Ga", "Ga", "Ga", "P", "P", "P", "P", "Pb", "Pb", "Pb", "Pb", "Pb", "Pb", "Pb", "Pb", "Pb", "Pb", "Pb", "Pb", "Pb", "Pb", "Pb", "Pb", "Pb", "Pb", "Pb", "Pb"], "cartesian_positions_angstrom": [[5.783, 1.923, -15.837], [4.274, 5.002, -15.8], [7.288, 6.556, -15.799], [1.129, 3.396, -15.758], [2.724, 0.457, -15.761], [1.931, 5.783, -13.524], [7.405, 7.702, -12.045], [7.363, 3.856, -12.055], [4.205, 7.692, -12.05], [4.158, 3.846, -12.046], [-0.01, 1.935, -10.233], [3.869, 1.913, -10.231], [7.651, 5.776, -10.217], [3.911, 5.773, -10.216], [1.927, 5.78, -8.924], [1.929, 1.926, -8.89], [5.784, 1.927, -8.847], [5.781, 5.78, -8.805], [1.928, 3.86, -7.521], [1.927, 7.7, -7.52], [5.782, 0.008, -7.47], [5.781, 3.844, -7.47], [3.846, 3.853, -6.134], [3.846, 0.002, -6.135], [0.011, 3.853, -6.135], [0.011, 0.002, -6.134], [3.854, 5.781, -4.769], [3.854, 1.927, -4.769], [0.0, 5.781, -4.769], [0.0, 1.927, -4.769], [5.781, 1.927, -3.406], [5.781, 5.781, -3.406], [1.927, 1.927, -3.406], [1.927, 5.781, -3.406], [5.781, 3.854, -2.044], [5.781, 0.0, -2.044], [1.927, 3.854, -2.044], [1.927, 0.0, -2.044], [0.0, 0.0, -0.681], [0.0, 3.854, -0.681], [3.854, 0.0, -0.681], [3.854, 3.854, -0.681], [0.0, 1.927, 0.681], [0.0, 5.781, 0.681], [3.854, 1.927, 0.681], [3.854, 5.781, 0.681], [1.927, 5.781, 2.044], [1.927, 1.927, 2.044], [5.781, 5.781, 2.044], [5.781, 1.927, 2.044], [1.927, 0.0, 3.406], [1.927, 3.854, 3.406], [5.781, 0.0, 3.406], [5.781, 3.854, 3.406], [3.854, 3.854, 4.769], [3.854, 0.0, 4.769], [7.708, 3.854, 4.769], [7.708, 0.0, 4.769], [3.852, 5.774, 6.126], [3.853, 1.933, 6.126], [7.706, 5.776, 6.127], [7.707, 1.93, 6.128], [5.779, 1.94, 7.497], [1.929, 1.94, 7.497], [5.778, 5.769, 7.497], [1.927, 5.77, 7.496], [5.769, 7.707, 8.826], [1.935, -0.0, 8.826], [5.784, 3.853, 8.882], [1.92, 3.855, 8.882], [-0.001, 7.708, 10.164], [3.853, 7.706, 10.209], [3.853, 3.853, 10.255], [-0.001, 3.852, 10.284], [-0.002, 5.837, 11.573], [7.702, 1.869, 11.576], [3.84, 1.911, 11.595], [3.865, 5.793, 11.594], [5.778, 1.62, 13.404], [1.925, 6.088, 13.399], [1.914, 1.577, 13.408], [5.792, 6.13, 13.41], [-0.0, 3.85, 14.878], [0.795, 6.187, 17.156], [5.34, 4.639, 17.129], [2.39, 3.045, 17.121], [6.952, 1.495, 17.162], [3.867, -0.013, 17.209], [1.575, 0.818, 19.619], [6.167, 6.869, 19.616], [3.051, 5.387, 19.621], [0.017, 3.844, 19.543], [4.689, 2.293, 19.616], [6.892, 1.554, 22.373], [3.867, -0.002, 22.444], [0.842, 6.144, 22.372], [5.415, 4.671, 22.369], [2.32, 3.033, 22.37]]}, "structure_relaxed_in_r2scan": {"lattice_angstrom": [[7.707, 0.0, 0.0], [0.0, 7.707, 0.0], [1.941, 1.918, 40.448]], "species": ["Pb", "Pb", "Pb", "Pb", "Pb", "Pb", "Pb", "Pb", "Pb", "Pb", "P", "P", "P", "P", "Ga", "Ga", "Ga", "Ga", "P", "P", "P", "P", "Ga", "Ga", "Ga", "Ga", "P", "P", "P", "P", "Ga", "Ga", "Ga", "Ga", "P", "P", "P", "P", "Ga", "Ga", "Ga", "Ga", "P", "P", "P", "P", "Ga", "Ga", "Ga", "Ga", "P", "P", "P", "P", "Ga", "Ga", "Ga", "Ga", "P", "P", "P", "P", "Ga", "Ga", "Ga", "Ga", "P", "P", "P", "P", "Ga", "Ga", "Ga", "Ga", "P", "P", "P", "P", "Pb", "Pb", "Pb", "Pb", "Pb", "Pb", "Pb", "Pb", "Pb", "Pb", "Pb", "Pb", "Pb", "Pb", "Pb", "Pb", "Pb", "Pb", "Pb", "Pb"], "cartesian_positions_angstrom": [[5.78, 1.927, -15.781], [4.309, 5.044, -15.843], [7.255, 6.516, -15.843], [1.085, 3.376, -15.84], [2.768, 0.478, -15.84], [1.929, 5.78, -13.501], [7.431, 7.7, -12.037], [7.395, 3.878, -12.051], [4.17, 7.68, -12.049], [4.134, 3.858, -12.039], [0.015, 1.941, -10.252], [3.84, 1.911, -10.253], [7.656, 5.783, -10.206], [3.907, 5.774, -10.206], [1.928, 5.78, -8.916], [1.928, 1.927, -8.881], [5.781, 1.926, -8.897], [5.781, 5.78, -8.808], [1.928, 3.86, -7.52], [1.927, 7.701, -7.52], [5.781, 0.018, -7.489], [5.782, 3.835, -7.489], [3.849, 3.85, -6.137], [3.847, 0.004, -6.137], [0.007, 3.85, -6.137], [0.006, 0.003, -6.137], [3.854, 5.781, -4.769], [3.854, 1.927, -4.769], [0.0, 5.781, -4.769], [0.0, 1.927, -4.769], [5.781, 1.927, -3.406], [5.781, 5.781, -3.406], [1.927, 1.927, -3.406], [1.927, 5.781, -3.406], [5.781, 3.854, -2.044], [5.781, 0.0, -2.044], [1.927, 3.854, -2.044], [1.927, 0.0, -2.044], [0.0, 0.0, -0.681], [0.0, 3.854, -0.681], [3.854, 0.0, -0.681], [3.854, 3.854, -0.681], [0.0, 1.927, 0.681], [0.0, 5.781, 0.681], [3.854, 1.927, 0.681], [3.854, 5.781, 0.681], [1.927, 5.781, 2.044], [1.927, 1.927, 2.044], [5.781, 5.781, 2.044], [5.781, 1.927, 2.044], [1.927, 0.0, 3.406], [1.927, 3.854, 3.406], [5.781, 0.0, 3.406], [5.781, 3.854, 3.406], [3.854, 3.854, 4.769], [3.854, 0.0, 4.769], [7.708, 3.854, 4.769], [7.708, 0.0, 4.769], [3.853, 5.775, 6.133], [3.854, 1.932, 6.133], [7.706, 5.78, 6.14], [7.708, 1.928, 6.14], [5.776, 1.934, 7.504], [1.933, 1.935, 7.505], [5.774, 5.772, 7.504], [1.931, 5.773, 7.504], [5.76, 7.707, 8.854], [1.947, 0.0, 8.855], [5.787, 3.852, 8.889], [1.921, 3.855, 8.89], [-0.0, 7.707, 10.172], [3.854, 7.707, 10.266], [3.854, 3.854, 10.252], [-0.0, 3.853, 10.284], [0.003, 5.832, 11.573], [7.703, 1.874, 11.574], [3.84, 1.94, 11.625], [3.869, 5.766, 11.625], [5.791, 1.648, 13.411], [1.916, 6.059, 13.408], [1.898, 1.614, 13.42], [5.811, 6.089, 13.423], [0.007, 3.85, 14.895], [0.75, 6.221, 17.264], [5.324, 4.686, 17.273], [2.409, 3.004, 17.268], [6.995, 1.47, 17.264], [3.867, -0.01, 17.215], [1.615, 0.804, 19.62], [6.128, 6.883, 19.616], [3.046, 5.405, 19.601], [0.016, 3.843, 19.54], [4.694, 2.28, 19.597], [6.904, 1.594, 22.267], [3.87, -0.007, 22.349], [0.833, 6.099, 22.266], [5.432, 4.674, 22.284], [2.306, 3.02, 22.283]]}}, {"contact_face": "(110)", "contact_strains_percent": [3.5, -2.4], "area_angstrom2": 89.1, "formula": "Ga47P50Pb40", "electron_barrier_eV": 1.54, "hole_barrier_eV": 0.69, "interface_energy_J_per_m2": 0.83, "rough_electron_barriers_at_the_semiconductors_upper_and_lower_faces_from_the_field_in_its_middle_eV": [1.66, 1.42], "k_mesh": [4, 4, 1], "largest_force_eV_per_angstrom": 0.078, "relaxation_settled": true, "thickest_mixed_layer_angstrom": 1.0, "contact_atoms": 40, "contact_atoms_over_3.6_angstrom_from_the_semiconductors": 27, "structure_from_the_learned_potential": {"lattice_angstrom": [[3.854, 7.707, 0.0], [-7.707, 7.707, 0.0], [1.008, 4.767, 37.282]], "species": ["Pb", "Pb", "Pb", "Pb", "Pb", "Pb", "Pb", "Pb", "Pb", "P", "P", "Pb", "Ga", "Ga", "Ga", "Ga", "Ga", "P", "P", "P", "P", "P", "P", "Ga", "Ga", "Ga", "Ga", "Ga", "Ga", "P", "P", "P", "P", "P", "P", "Ga", "Ga", "Ga", "Ga", "Ga", "Ga", "P", "P", "P", "P", "P", "P", "Ga", "Ga", "Ga", "Ga", "Ga", "Ga", "P", "P", "P", "P", "P", "P", "Ga", "Ga", "Ga", "Ga", "Ga", "Ga", "P", "P", "P", "P", "P", "P", "Ga", "Ga", "Ga", "Ga", "Ga", "Ga", "P", "P", "P", "P", "P", "P", "Ga", "Ga", "Ga", "Ga", "Ga", "Ga", "P", "P", "P", "P", "P", "P", "Ga", "Ga", "Ga", "Ga", "Ga", "Ga", "P", "P", "P", "P", "P", "P", "Pb", "Pb", "Pb", "Pb", "Pb", "Pb", "Pb", "Pb", "Pb", "Pb", "Pb", "Pb", "Pb", "Pb", "Pb", "Pb", "Pb", "Pb", "Pb", "Pb", "Pb", "Pb", "Pb", "Pb", "Pb", "Pb", "Pb", "Pb", "Pb", "Pb"], "cartesian_positions_angstrom": [[-4.828, 12.345, -12.871], [0.621, 9.568, -13.04], [-2.576, 7.975, -12.981], [-5.596, 6.562, -13.202], [-0.151, 3.03, -12.604], [-3.9, 9.869, -10.859], [-1.309, 11.637, -11.292], [0.054, 6.469, -11.013], [-3.674, 14.25, -10.548], [-0.021, 1.574, -10.273], [0.058, 9.22, -10.223], [-2.514, 5.807, -9.315], [1.95, 9.54, -8.859], [1.826, 5.846, -8.896], [-5.383, 5.791, -8.83], [-5.854, 9.625, -8.893], [-1.89, 9.606, -8.852], [1.922, 3.873, -7.57], [-1.893, 11.565, -7.501], [-5.73, 7.722, -7.484], [-1.938, 3.816, -7.572], [-1.964, 7.708, -7.484], [1.931, 7.672, -7.428], [0.025, -0.009, -6.118], [-0.02, 3.865, -6.168], [-0.02, 7.702, -6.121], [-3.82, 3.836, -6.133], [-3.838, 7.725, -6.094], [-3.848, 11.568, -6.154], [0.0, 1.927, -4.769], [0.0, 5.781, -4.769], [0.0, 9.634, -4.769], [-3.854, 5.781, -4.769], [-3.854, 9.634, -4.769], [-3.854, 13.488, -4.769], [-5.781, 5.781, -3.406], [-5.781, 9.634, -3.406], [1.927, 5.781, -3.406], [-1.927, 1.927, -3.406], [-1.927, 5.781, -3.406], [-1.927, 9.634, -3.406], [-5.781, 7.708, -2.044], [1.927, 3.854, -2.044], [1.927, 7.708, -2.044], [-1.927, 3.854, -2.044], [-1.927, 7.708, -2.044], [-1.927, 11.561, -2.044], [-3.854, 3.854, -0.681], [-3.854, 7.708, -0.681], [-3.854, 11.561, -0.681], [0.0, 0.0, -0.681], [0.0, 3.854, -0.681], [0.0, 7.708, -0.681], [-3.854, 5.781, 0.681], [-3.854, 9.634, 0.681], [-3.854, 13.488, 0.681], [0.0, 1.927, 0.681], [0.0, 5.781, 0.681], [0.0, 9.634, 0.681], [1.927, 9.634, 2.044], [-1.927, 5.781, 2.044], [-1.927, 9.634, 2.044], [-5.781, 5.781, 2.044], [-5.781, 9.634, 2.044], [1.927, 5.781, 2.044], [-1.927, 3.854, 3.406], [-1.927, 7.708, 3.406], [-1.927, 11.561, 3.406], [-5.781, 7.708, 3.406], [1.927, 3.854, 3.406], [1.927, 7.708, 3.406], [0.0, 0.0, 4.769], [0.0, 3.854, 4.769], [0.0, 7.708, 4.769], [-3.854, 3.854, 4.769], [-3.854, 7.708, 4.769], [-3.854, 11.561, 4.769], [-0.001, 1.926, 6.123], [-0.0, 5.783, 6.134], [-0.003, 9.628, 6.126], [-3.854, 5.78, 6.119], [-3.854, 9.639, 6.126], [-3.855, 13.484, 6.134], [-5.782, 9.652, 7.491], [-1.918, 13.48, 7.494], [1.927, 9.618, 7.491], [-1.935, 5.789, 7.495], [-1.928, 9.635, 7.497], [1.927, 5.782, 7.511], [-5.773, 7.714, 8.828], [-1.939, 3.844, 8.831], [-1.891, 11.558, 8.86], [-1.965, 7.711, 8.859], [1.91, 3.854, 8.873], [1.94, 7.708, 8.875], [-0.024, 7.717, 10.196], [-3.832, 11.55, 10.194], [-7.657, 7.711, 10.23], [-0.052, 3.845, 10.231], [-3.9, 7.717, 10.259], [-3.811, 3.844, 10.264], [-3.764, 13.466, 11.547], [-0.098, 5.797, 11.547], [-0.006, 9.602, 11.602], [-3.847, 9.664, 11.598], [0.0, 1.924, 11.607], [-3.855, 5.783, 11.622], [1.924, 5.799, 13.24], [1.932, 9.115, 13.374], [-5.778, 10.161, 13.372], [-1.929, 9.628, 13.458], [-1.96, 6.239, 13.442], [-1.897, 13.015, 13.438], [-2.536, 3.663, 15.632], [-4.982, 7.944, 15.609], [-4.048, 14.312, 16.036], [0.41, 4.98, 16.074], [0.85, 8.143, 17.411], [-5.253, 4.925, 17.389], [0.083, 1.94, 17.364], [-2.277, 6.668, 17.399], [-4.493, 11.092, 17.25], [-2.571, 3.528, 19.158], [-4.959, 8.073, 19.087], [0.484, 5.103, 19.328], [-1.824, 9.665, 19.09], [-4.134, 14.226, 19.298], [-2.255, 6.59, 20.753], [-4.525, 11.136, 20.694], [0.841, 8.156, 20.836], [-5.266, 4.997, 20.849], [0.064, 1.954, 20.834], [-1.779, 9.681, 22.526], [-4.218, 14.299, 22.7], [-2.551, 3.51, 22.784], [-4.932, 8.146, 22.642], [0.466, 5.049, 22.726]]}, "structure_relaxed_in_r2scan": {"lattice_angstrom": [[3.854, 7.707, 0.0], [-7.707, 7.707, 0.0], [1.116, 4.778, 37.266]], "species": ["Pb", "Pb", "Pb", "Pb", "Pb", "Pb", "Pb", "Pb", "Pb", "P", "P", "Pb", "Ga", "Ga", "Ga", "Ga", "Ga", "P", "P", "P", "P", "P", "P", "Ga", "Ga", "Ga", "Ga", "Ga", "Ga", "P", "P", "P", "P", "P", "P", "Ga", "Ga", "Ga", "Ga", "Ga", "Ga", "P", "P", "P", "P", "P", "P", "Ga", "Ga", "Ga", "Ga", "Ga", "Ga", "P", "P", "P", "P", "P", "P", "Ga", "Ga", "Ga", "Ga", "Ga", "Ga", "P", "P", "P", "P", "P", "P", "Ga", "Ga", "Ga", "Ga", "Ga", "Ga", "P", "P", "P", "P", "P", "P", "Ga", "Ga", "Ga", "Ga", "Ga", "Ga", "P", "P", "P", "P", "P", "P", "Ga", "Ga", "Ga", "Ga", "Ga", "Ga", "P", "P", "P", "P", "P", "P", "Pb", "Pb", "Pb", "Pb", "Pb", "Pb", "Pb", "Pb", "Pb", "Pb", "Pb", "Pb", "Pb", "Pb", "Pb", "Pb", "Pb", "Pb", "Pb", "Pb", "Pb", "Pb", "Pb", "Pb", "Pb", "Pb", "Pb", "Pb", "Pb", "Pb"], "cartesian_positions_angstrom": [[-4.854, 12.497, -12.929], [0.633, 9.553, -12.947], [-2.606, 7.765, -12.807], [-5.627, 6.538, -13.241], [-0.206, 3.078, -12.561], [-3.936, 9.909, -10.939], [-1.299, 11.637, -11.248], [0.071, 6.523, -11.008], [-3.66, 14.273, -10.542], [-0.019, 1.575, -10.264], [0.058, 9.239, -10.178], [-2.508, 5.805, -9.307], [1.962, 9.555, -8.838], [1.884, 5.836, -8.885], [-5.379, 5.803, -8.81], [-5.846, 9.628, -8.898], [-1.908, 9.616, -8.851], [1.924, 3.871, -7.567], [-1.902, 11.571, -7.5], [-5.731, 7.734, -7.479], [-1.932, 3.817, -7.551], [-1.967, 7.716, -7.484], [1.928, 7.678, -7.43], [0.023, -0.008, -6.119], [-0.013, 3.863, -6.164], [-0.024, 7.704, -6.125], [-3.824, 3.834, -6.134], [-3.837, 7.725, -6.096], [-3.853, 11.568, -6.153], [0.0, 1.927, -4.769], [0.0, 5.781, -4.769], [0.0, 9.634, -4.769], [-3.854, 5.781, -4.769], [-3.854, 9.634, -4.769], [-3.854, 13.488, -4.769], [-5.781, 5.781, -3.406], [-5.781, 9.634, -3.406], [1.927, 5.781, -3.406], [-1.927, 1.927, -3.406], [-1.927, 5.781, -3.406], [-1.927, 9.634, -3.406], [-5.781, 7.708, -2.044], [1.927, 3.854, -2.044], [1.927, 7.708, -2.044], [-1.927, 3.854, -2.044], [-1.927, 7.708, -2.044], [-1.927, 11.561, -2.044], [-3.854, 3.854, -0.681], [-3.854, 7.708, -0.681], [-3.854, 11.561, -0.681], [0.0, 0.0, -0.681], [0.0, 3.854, -0.681], [0.0, 7.708, -0.681], [-3.854, 5.781, 0.681], [-3.854, 9.634, 0.681], [-3.854, 13.488, 0.681], [0.0, 1.927, 0.681], [0.0, 5.781, 0.681], [0.0, 9.634, 0.681], [1.927, 9.634, 2.044], [-1.927, 5.781, 2.044], [-1.927, 9.634, 2.044], [-5.781, 5.781, 2.044], [-5.781, 9.634, 2.044], [1.927, 5.781, 2.044], [-1.927, 3.854, 3.406], [-1.927, 7.708, 3.406], [-1.927, 11.561, 3.406], [-5.781, 7.708, 3.406], [1.927, 3.854, 3.406], [1.927, 7.708, 3.406], [0.0, 0.0, 4.769], [0.0, 3.854, 4.769], [0.0, 7.708, 4.769], [-3.854, 3.854, 4.769], [-3.854, 7.708, 4.769], [-3.854, 11.561, 4.769], [-0.001, 1.927, 6.128], [-0.0, 5.784, 6.136], [-0.005, 9.628, 6.129], [-3.855, 5.78, 6.125], [-3.853, 9.641, 6.128], [-3.856, 13.485, 6.136], [-5.779, 9.65, 7.489], [-1.922, 13.478, 7.494], [1.923, 9.618, 7.489], [-1.935, 5.789, 7.496], [-1.93, 9.635, 7.5], [1.926, 5.781, 7.51], [-5.77, 7.715, 8.83], [-1.938, 3.844, 8.832], [-1.89, 11.56, 8.865], [-1.97, 7.71, 8.862], [1.911, 3.852, 8.874], [1.94, 7.709, 8.874], [-0.026, 7.718, 10.192], [-3.835, 11.548, 10.195], [-7.658, 7.73, 10.22], [-0.05, 3.833, 10.226], [-3.903, 7.709, 10.266], [-3.81, 3.852, 10.263], [-3.74, 13.483, 11.518], [-0.114, 5.789, 11.522], [-0.008, 9.607, 11.578], [-3.859, 9.661, 11.588], [0.0, 1.924, 11.614], [-3.856, 5.78, 11.634], [1.929, 5.816, 13.172], [1.906, 9.098, 13.354], [-5.773, 10.175, 13.373], [-1.93, 9.612, 13.439], [-1.943, 6.286, 13.439], [-1.92, 12.951, 13.429], [-2.61, 3.644, 15.618], [-4.989, 7.89, 15.612], [-4.041, 14.247, 16.074], [0.344, 5.097, 16.008], [0.855, 8.131, 17.422], [-5.29, 4.922, 17.451], [0.075, 1.985, 17.245], [-2.317, 6.711, 17.453], [-4.549, 11.131, 17.214], [-2.525, 3.578, 19.052], [-5.045, 8.036, 19.011], [0.553, 5.021, 19.284], [-1.768, 9.668, 18.978], [-4.123, 14.232, 19.398], [-2.282, 6.488, 20.806], [-4.537, 10.984, 20.626], [0.86, 8.124, 20.821], [-5.315, 5.062, 21.056], [0.009, 2.003, 20.762], [-1.802, 9.679, 22.479], [-4.101, 14.329, 22.874], [-2.478, 3.559, 22.694], [-4.814, 8.102, 22.765], [0.533, 5.115, 22.7]]}}, {"contact_face": "(311)", "contact_strains_percent": [2.8, -7.0], "area_angstrom2": 59.4, "formula": "Ga32P34Pb28", "electron_barrier_eV": 1.51, "hole_barrier_eV": 0.73, "interface_energy_J_per_m2": 0.87, "rough_electron_barriers_at_the_semiconductors_upper_and_lower_faces_from_the_field_in_its_middle_eV": [1.63, 1.38], "k_mesh": [4, 4, 1], "largest_force_eV_per_angstrom": 0.074, "relaxation_settled": true, "thickest_mixed_layer_angstrom": 0.0, "contact_atoms": 28, "contact_atoms_over_3.6_angstrom_from_the_semiconductors": 19, "structure_from_the_learned_potential": {"lattice_angstrom": [[7.707, 0.0, 0.0], [0.0, 7.707, 0.0], [3.082, -2.885, 38.929]], "species": ["Pb", "Pb", "Pb", "Pb", "Pb", "Pb", "Pb", "Pb", "Pb", "P", "P", "Ga", "Ga", "Ga", "Ga", "P", "P", "P", "P", "Ga", "Ga", "Ga", "Ga", "P", "P", "P", "P", "Ga", "Ga", "Ga", "Ga", "P", "P", "P", "P", "Ga", "Ga", "Ga", "Ga", "P", "P", "P", "P", "Ga", "Ga", "Ga", "Ga", "P", "P", "P", "P", "Ga", "Ga", "Ga", "Ga", "P", "P", "P", "P", "Ga", "Ga", "Ga", "Ga", "P", "P", "P", "P", "Ga", "Ga", "Ga", "Ga", "P", "P", "P", "P", "Pb", "Pb", "Pb", "Pb", "Pb", "Pb", "Pb", "Pb", "Pb", "Pb", "Pb", "Pb", "Pb", "Pb", "Pb", "Pb", "Pb", "Pb", "Pb"], "cartesian_positions_angstrom": [[2.913, 7.997, -15.126], [0.348, 2.614, -14.818], [4.985, 2.856, -13.613], [6.287, 5.824, -13.536], [2.219, 4.845, -13.284], [0.615, 0.528, -12.406], [3.917, 7.393, -12.043], [3.793, 2.688, -10.703], [7.681, 5.047, -10.767], [7.703, 2.264, -10.327], [3.854, 5.435, -10.178], [5.83, 1.98, -8.931], [1.947, 5.723, -8.871], [1.785, 2.012, -8.854], [5.731, 5.697, -8.824], [1.92, 0.012, -7.586], [5.794, 0.008, -7.584], [5.798, 3.817, -7.429], [1.92, 3.866, -7.423], [3.862, 3.849, -6.099], [3.859, 0.007, -6.175], [0.002, 3.855, -6.085], [0.002, 0.001, -6.165], [3.854, 5.781, -4.769], [3.854, 1.927, -4.769], [0.0, 5.781, -4.769], [0.0, 1.927, -4.769], [5.781, 1.927, -3.406], [5.781, 5.781, -3.406], [1.927, 1.927, -3.406], [1.927, 5.781, -3.406], [5.781, 3.854, -2.044], [5.781, 0.0, -2.044], [1.927, 3.854, -2.044], [1.927, 0.0, -2.044], [0.0, 0.0, -0.681], [0.0, 3.854, -0.681], [3.854, 0.0, -0.681], [3.854, 3.854, -0.681], [0.0, 1.927, 0.681], [0.0, 5.781, 0.681], [3.854, 1.927, 0.681], [3.854, 5.781, 0.681], [1.927, 5.781, 2.044], [1.927, 1.927, 2.044], [5.781, 5.781, 2.044], [5.781, 1.927, 2.044], [1.927, 0.0, 3.406], [1.927, 3.854, 3.406], [5.781, 0.0, 3.406], [5.781, 3.854, 3.406], [3.854, 3.854, 4.769], [3.854, 0.0, 4.769], [7.708, 3.854, 4.769], [7.708, 0.0, 4.769], [3.85, 5.785, 6.129], [3.85, 1.921, 6.127], [7.709, 5.784, 6.13], [7.71, 1.921, 6.127], [5.782, 1.922, 7.485], [1.927, 1.916, 7.498], [5.779, 5.792, 7.49], [1.926, 5.784, 7.502], [5.775, 3.854, 8.823], [1.92, 3.846, 8.844], [5.788, 0.006, 8.866], [1.924, -0.003, 8.883], [3.857, 3.847, 10.193], [7.691, 3.851, 10.191], [3.865, 0.007, 10.247], [-0.004, 7.717, 10.266], [3.886, 5.76, 11.562], [7.692, 5.75, 11.578], [3.874, 1.945, 11.593], [7.682, 1.961, 11.601], [1.939, 5.488, 13.334], [1.927, 2.348, 13.339], [5.786, 5.35, 13.373], [5.774, 2.179, 13.448], [1.252, 0.092, 15.395], [5.816, -0.29, 15.812], [0.46, 4.779, 16.644], [5.216, 4.368, 17.883], [2.904, 6.836, 17.862], [0.091, 1.788, 17.959], [7.378, 6.475, 19.348], [2.189, 3.878, 19.472], [4.758, 1.381, 19.337], [6.779, 3.451, 20.901], [1.77, 0.763, 21.028], [4.4, 6.045, 21.002], [6.415, 0.603, 22.567], [1.31, 5.4, 22.462], [3.705, 2.927, 22.731]]}, "structure_relaxed_in_r2scan": {"lattice_angstrom": [[7.707, 0.0, 0.0], [0.0, 7.707, 0.0], [2.986, -2.862, 38.749]], "species": ["Pb", "Pb", "Pb", "Pb", "Pb", "Pb", "Pb", "Pb", "Pb", "P", "P", "Ga", "Ga", "Ga", "Ga", "P", "P", "P", "P", "Ga", "Ga", "Ga", "Ga", "P", "P", "P", "P", "Ga", "Ga", "Ga", "Ga", "P", "P", "P", "P", "Ga", "Ga", "Ga", "Ga", "P", "P", "P", "P", "Ga", "Ga", "Ga", "Ga", "P", "P", "P", "P", "Ga", "Ga", "Ga", "Ga", "P", "P", "P", "P", "Ga", "Ga", "Ga", "Ga", "P", "P", "P", "P", "Ga", "Ga", "Ga", "Ga", "P", "P", "P", "P", "Pb", "Pb", "Pb", "Pb", "Pb", "Pb", "Pb", "Pb", "Pb", "Pb", "Pb", "Pb", "Pb", "Pb", "Pb", "Pb", "Pb", "Pb", "Pb"], "cartesian_positions_angstrom": [[3.051, 7.938, -14.998], [0.588, 2.676, -14.816], [5.229, 2.752, -13.421], [6.128, 5.832, -13.544], [2.512, 4.781, -13.009], [0.612, 0.524, -12.418], [4.031, 7.502, -11.862], [3.756, 2.716, -10.645], [7.687, 5.019, -10.828], [7.679, 2.281, -10.345], [3.837, 5.424, -10.179], [5.838, 1.973, -8.945], [1.942, 5.739, -8.863], [1.755, 2.025, -8.884], [5.756, 5.687, -8.864], [1.9, 0.031, -7.596], [5.776, -0.001, -7.609], [5.787, 3.816, -7.448], [1.9, 3.871, -7.433], [3.85, 3.848, -6.113], [3.846, 0.003, -6.186], [-0.013, 3.854, -6.092], [-0.015, 0.005, -6.174], [3.854, 5.781, -4.769], [3.854, 1.927, -4.769], [0.0, 5.781, -4.769], [0.0, 1.927, -4.769], [5.781, 1.927, -3.406], [5.781, 5.781, -3.406], [1.927, 1.927, -3.406], [1.927, 5.781, -3.406], [5.781, 3.854, -2.044], [5.781, 0.0, -2.044], [1.927, 3.854, -2.044], [1.927, 0.0, -2.044], [0.0, 0.0, -0.681], [0.0, 3.854, -0.681], [3.854, 0.0, -0.681], [3.854, 3.854, -0.681], [0.0, 1.927, 0.681], [0.0, 5.781, 0.681], [3.854, 1.927, 0.681], [3.854, 5.781, 0.681], [1.927, 5.781, 2.044], [1.927, 1.927, 2.044], [5.781, 5.781, 2.044], [5.781, 1.927, 2.044], [1.927, 0.0, 3.406], [1.927, 3.854, 3.406], [5.781, 0.0, 3.406], [5.781, 3.854, 3.406], [3.854, 3.854, 4.769], [3.854, 0.0, 4.769], [7.708, 3.854, 4.769], [7.708, 0.0, 4.769], [3.851, 5.783, 6.136], [3.852, 1.923, 6.136], [7.712, 5.783, 6.132], [7.712, 1.924, 6.131], [5.785, 1.921, 7.495], [1.926, 1.917, 7.506], [5.784, 5.787, 7.494], [1.926, 5.778, 7.509], [5.783, 3.854, 8.842], [1.922, 3.845, 8.865], [5.795, 0.001, 8.87], [1.925, -0.006, 8.886], [3.863, 3.85, 10.212], [7.692, 3.845, 10.227], [3.867, 0.007, 10.236], [0.001, 7.705, 10.273], [3.89, 5.774, 11.561], [7.699, 5.754, 11.599], [3.903, 1.935, 11.579], [7.692, 1.94, 11.612], [1.961, 5.471, 13.339], [1.964, 2.294, 13.329], [5.776, 5.364, 13.386], [5.784, 2.098, 13.466], [1.275, 0.073, 15.434], [5.79, -0.313, 15.832], [0.391, 4.879, 16.71], [5.215, 4.387, 18.126], [2.885, 6.822, 17.934], [-0.057, 1.91, 17.826], [7.34, 6.615, 19.481], [2.163, 3.821, 19.488], [4.755, 1.352, 19.526], [6.93, 3.327, 20.935], [1.9, 0.822, 21.034], [4.328, 5.963, 21.025], [6.509, 0.495, 22.472], [1.227, 5.512, 22.276], [3.713, 2.951, 22.826]]}}], "notes_on_the_results": {"notes": ["in cell 1 the two interfaces together are rich in the semiconductor's anions, as the search could choose among a face's endings and add atoms; a real contact with fewer to draw on could have another barrier", "the search could add or remove atoms at the chemical potentials given, as if from a reservoir, and the interface energy includes what that gained; had the two crystals been their only source, with pure elements left over, the same cells would give 1.00 J/m², or less if those elements reacted in turn"]}, "run_times": ["structure search with the learned potential PET-MAD, 3 runs (94 to 137 atoms): 295 to 400 s each on 16 vCPUs (AMD EPYC, Intel Xeon).", "r²SCAN relaxation in our DFT code, 3 runs (94 to 137 atoms): 100 to 230 s each on 16 vCPUs (AMD EPYC, Intel Xeon).", "r²SCAN single point in our DFT code (98 atoms): 390 s on 16 vCPUs (AMD EPYC).", "r²SCAN single point in our DFT code, 2 runs (94 to 137 atoms): 105 to 187 s each on 16 vCPUs (AMD EPYC)."]}